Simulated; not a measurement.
{"material": "WSeS on HfSe₂", "family": "stacked monolayers of transition-metal dichalcogenides", "design": {"first": "HfSe2", "second": "WSeS"}, "what": "The band offsets of one monolayer on another. The barrier for an electron is the second sheet's conduction edge less the first's, and for a hole the first's valence edge less the second's. Where a sheet's two faces are of different elements, the one named last faces the other sheet. A polar sheet's free structure may be given either way up. No sheet's stability was tested. Structures are Cartesian, in Å.", "method": "Each free sheet is relaxed in r²SCAN+rVV10 within its structure type, after a rough relaxation in PBEsol. Its band edges against the vacuum are HSE06's, with r²SCAN's shift by spin–orbit coupling. A slightly strained common cell, relaxed in r²SCAN+rVV10, adds the dipole that joining makes. It stands for a twisted or incommensurate stack, on which the spacing and binding depend. The sheets' mixing of states and screening of each other are left out, as are excitons, and an alloy is one ordered cell. All is in VASP, without spin polarisation.", "check_against_measurements": {"summary": "Five measured barriers for electrons, all between dichalcogenides of Mo, W or Pt, were missed by 0.07 eV on average, and the difference between two that share a sheet by 0.13 eV, against 0.29 for predicting no change. Three are differences of excitons' energies that neglect their binding, so are probably too small (Baranowski 2017, Catanzaro 2023, Zhao 2024), one is converted from a valence offset (Li 2021, with Goryca 2019's gaps), and the only one from tunnelling spectra was missed by 0.26 eV (Zhang 2025). No polar sheet, no sheet of Zr, Hf or Pd, and no gap or binding energy was checked.", "properties": {"barrier for electrons": {"bar": "missed, with only five measured junctions and four independent changes, where it asks for six of each (their error in a change was 0.13 eV, against 0.29 for predicting none)", "least_change_taken_as_resolved": "0.3 eV"}}, "failed": {"barrier for holes": "an error in a change of 1.12 eV, against a bar of 0.35 and 1.07 for predicting no change, mostly through three doubtful measurements among nine"}}, "caution": "Some of these results are doubtful; see the notes after them.", "first": {"name": "HfSe2", "formula": "HfSe2", "structure_type": "octahedra, like CdI₂", "edges_against_the_facing_vacuum_eV": {"r2SCAN": {"valence": -5.887, "conduction": -4.928}, "HSE06": {"valence": -6.115, "conduction": -4.794}, "HSE06_with_spin_orbit_shift": {"valence": -5.924, "conduction": -4.792}}, "edges_in_this_cell's_zone": ["Γ", "M"], "gap_eV": 1.132, "least_direct_gap_eV": 2.052, "vacuum_rise_from_far_to_facing_side_eV": -0.0, "before_relaxing": {"symbols": ["Se", "Hf", "Se"], "cell": [[3.861, 0.0, 0.0], [-1.9305, 3.343724, 0.0], [0.0, 0.0, 17.046895]], "positions": [[-0.0, 2.229149, 7.0], [0.0, 0.0, 8.523448], [1.9305, 1.114575, 10.046895]]}, "relaxed": {"symbols": ["Se", "Hf", "Se"], "cell": [[3.752469, 0.0, 0.0], [-1.876235, 3.249734, 0.0], [0.0, 0.0, 17.114778]], "positions": [[-0.0, 2.166489, 7.0], [-0.0, 0.0, 8.557389], [1.876235, 1.083245, 10.114778]]}}, "second": {"name": "WSeS", "formula": "WSeS", "structure_type": "trigonal prisms, like MoS₂", "edges_against_the_facing_vacuum_eV": {"r2SCAN": {"valence": -5.966, "conduction": -4.127}, "HSE06": {"valence": -6.168, "conduction": -3.981}, "HSE06_with_spin_orbit_shift": {"valence": -5.938, "conduction": -4.034}}, "edges_in_this_cell's_zone": ["K", "K"], "gap_eV": 1.904, "least_direct_gap_eV": 1.904, "vacuum_rise_from_far_to_facing_side_eV": 0.709, "before_relaxing": {"symbols": ["S", "W", "Se"], "cell": [[3.1702, 0.0, 0.0], [-1.5851, 2.745474, 0.0], [0.0, 0.0, 17.387262]], "positions": [[0.0, 1.830316, 7.0], [0.0, 0.0, 8.583144], [0.0, 1.830316, 10.387262]]}, "relaxed": {"symbols": ["S", "W", "Se"], "cell": [[3.237731, 0.0, 0.0], [-1.618866, 2.803957, 0.0], [0.0, 0.0, 17.230382]], "positions": [[-0.0, 1.869305, 7.0], [-0.0, 0.0, 8.529773], [-0.0, 1.869305, 10.230382]]}}, "alignment": "type I, with both carriers lowest in HfSe₂", "barriers_from_first_into_second_eV": {"electron": 0.741, "hole": 0.031}, "stack": {"principal_strains": [[-0.0018, -0.0018], [0.0019, 0.0019]], "spacing_A": 3.424, "rigid_binding_meV_per_A2": 15.61, "rise_of_second_sheet_by_the_dipole_eV": -0.017, "before_relaxing": {"symbols": ["Se", "Hf", "Se", "Se", "Hf", "Se", "Se", "Hf", "Se", "S", "W", "Se", "S", "W", "Se", "S", "W", "Se", "S", "W", "Se"], "cell": [[6.487476, 0.0, 0.0], [-3.243737, 5.618318, 0.0], [0.0, 0.0, 23.68416]], "positions": [[2.162492, 3.745545, 7.0], [1e-06, 3.745546, 8.557389], [1.081247, 1.872772, 10.114778], [2.162492, -0.0, 7.0], [0.0, 0.0, 8.557389], [-2.162491, 3.745545, 10.114778], [-1.081246, 1.872772, 7.0], [3.243738, 1.872773, 8.557389], [4.324984, -1e-06, 10.114778], [0.31, 2.042772, 13.453778], [-1.311869, 2.979159, 14.983551], [0.31, 2.042772, 16.68416], [3.553738, 2.042772, 13.453778], [1.931869, 2.979159, 14.983551], [3.553738, 2.042772, 16.68416], [-1.311868, 4.851932, 13.453778], [0.31, 0.17, 14.983551], [-1.311868, 4.851932, 16.68416], [1.93187, 4.851932, 13.453778], [3.553738, 0.17, 14.983551], [1.93187, 4.851932, 16.68416]]}, "relaxed": {"symbols": ["Se", "Hf", "Se", "Se", "Hf", "Se", "Se", "Hf", "Se", "S", "W", "Se", "S", "W", "Se", "S", "W", "Se", "S", "W", "Se"], "cell": [[6.487476, 0.0, 0.0], [-3.243737, 5.618318, 0.0], [0.0, 0.0, 23.772277]], "positions": [[2.162552, 3.745989, 7.000326], [0.000119, 3.745756, 8.563457], [1.084459, 1.87197, 10.118708], [2.162506, -0.000639, 7.0], [0.000305, 3.5e-05, 8.564077], [-2.163204, 3.744696, 10.123517], [5.406323, 1.872851, 7.000505], [3.243518, 1.872455, 8.562189], [1.079056, 5.619881, 10.121889], [0.306449, 2.043869, 13.54934], [-1.313121, 2.979854, 15.073131], [0.309992, 2.042942, 16.772277], [3.553222, 2.04171, 13.541653], [1.931658, 2.978412, 15.073172], [3.553789, 2.042969, 16.771516], [-1.309954, 4.853924, 13.543392], [0.310142, 0.169822, 15.073168], [-1.31177, 4.852247, 16.771664], [1.933616, 4.849665, 13.545681], [3.554387, 0.16999, 15.072794], [1.932131, 4.852005, 16.771888]]}}, "notes_on_the_results": {"warnings": ["One barrier is too near zero for this method to settle the type of alignment."]}, "run_times": ["r²SCAN+rVV10 relaxation of a free sheet in VASP, on 9×9 k-points (3 atoms): 416 s on 16 vCPUs (AMD EPYC).", "r²SCAN and HSE06 bands of a free sheet in VASP, on 12×12 k-points (3 atoms): 106 s on 16 vCPUs (Intel Xeon).", "r²SCAN bands of a free sheet with spin–orbit coupling in VASP, on 24×24 k-points (3 atoms): 241 s on 16 vCPUs (AMD EPYC).", "r²SCAN+rVV10 relaxation of a free sheet in VASP, on 10×10 k-points (3 atoms): 328 s on 16 vCPUs (Intel Xeon).", "r²SCAN and HSE06 bands of a free sheet in VASP, on 18×18 k-points (3 atoms): 591 s on 16 vCPUs (AMD EPYC).", "r²SCAN bands of a free sheet with spin–orbit coupling in VASP, on 36×36 k-points (3 atoms): 524 s on 16 vCPUs (AMD EPYC).", "r²SCAN+rVV10 search for the stack's spacing in VASP, on 4×4 k-points (21 atoms): 511 s on 16 vCPUs (Intel Xeon).", "r²SCAN+rVV10 relaxation of the stack in VASP, on 4×4 k-points (21 atoms): 726 s on 16 vCPUs (AMD EPYC).", "r²SCAN+rVV10 energy and dipole of the stack in VASP, on 4×4 k-points (21 atoms): 359 s on 16 vCPUs (AMD EPYC).", "r²SCAN+rVV10 energy and dipole of the stack's lower sheet in VASP, on 4×4 k-points (9 atoms): 197 s on 16 vCPUs (AMD EPYC).", "r²SCAN+rVV10 energy and dipole of the stack's upper sheet in VASP, on 4×4 k-points (12 atoms): 278 s on 16 vCPUs (AMD EPYC)."]}